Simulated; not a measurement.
{"formula": "ScPTe", "space_group": "Pmm2", "property": "orbital make-up of the electronic states", "method": {"name": "r²SCAN+rVV10, with Löwdin's projections of the states", "program": "our DFT code", "known_error": "In our tests on 61 crystals, our DFT code and VASP agreed within 0.05 eV on a centre and 1 point on a share nine times in ten, but another choice of orbitals often changes a share by 10 to 60% of itself, and typically moves a centre by 0.1 eV, or by 0.3 for an early metal's d and 0.7 for a metal's p."}, "notes": ["Our DFT code projects the states on free atoms' orbitals, made orthogonal by Löwdin's method, and our own script averages over energy, so counts and shares are approximate.", "A shell's centre is the mean energy of the middle 80% of its filled states, over all its element's atoms, and its marks are the means around their 10% and 90% points. Its count includes its share of the bonds, so a formally empty shell has one too.", "Energies are from the Fermi level, and states are counted down to −17 eV. A shell may have gaps between its marks, so its centre is a mean and needn't be a level. Weight in a distant band can pull a mark far out, and the centre too.", "Densities of states are of both spins, and are converged to about 5%, except beside narrow peaks and in dips. Those at the Fermi level are averaged over about 0.1 eV, so beside a steep edge they take in its tail.", "The rest of the states lies in shells that aren't named, such as most elements' outer s, or in no orbital, as between the atoms. Most metals' empty p shells aren't projected on, so their neighbours' counts and shares take in part of that weight.", "The d shell of Sc is wide enough to take in part of the neighbours' states, so its weight in the filled states and at the Fermi level can be too high.", "These states are calculated without spin–orbit coupling, which would split Te 5p."], "structure": {"cell": {"a": 3.585, "b": 11.15, "c": 3.725}, "sites": [["Sc", "2g", 0, 0.1915, 0], ["P", "1a", 0, 0, 0.5127], ["P", "1c", 0.5, 0, 0.9091], ["Te", "2h", 0.5, 0.314, 0.5021]], "relaxed_in": "r²SCAN+rVV10", "starting_structure": "a calculated one from the Alexandria database"}, "values": {"filled_shells": {"Sc 3d": {"electrons_per_atom": 1.9, "centre_eV": -2.31, "lower_mark_eV": -7.9, "upper_mark_eV": -0.5}, "P 3p": {"electrons_per_atom": 3.6, "centre_eV": -4.18, "lower_mark_eV": -9.2, "upper_mark_eV": -1.5}, "Te 5s": {"electrons_per_atom": 1.8, "centre_eV": -10.64, "lower_mark_eV": -11.3, "upper_mark_eV": -8.0}, "Te 5p": {"electrons_per_atom": 4.5, "centre_eV": -2.11, "lower_mark_eV": -4.0, "upper_mark_eV": -0.6}}, "states_at_the_fermi_level_per_eV_per_atom": 0.26, "mean_states_per_eV_per_atom_in_ranges_from_the_fermi_level": {"−1.5 to 0 eV": 0.61, "−0.3 to 0 eV": 0.27, "0 to 0.3 eV": 0.15, "0 to 1.5 eV": 0.21}, "shares_at_the_fermi_level_percent": {"Te 5p": 52, "Sc 3d": 33, "P 3p": 10, "the rest": 5}, "states_at_the_fermi_level_per_eV_per_atom_of_its_element": {"Sc 3d": 0.26, "P 3p": 0.073, "Te 5s": 0.002, "Te 5p": 0.4}}, "ground_state": {"method": "r²SCAN+rVV10", "program": "our DFT code", "energy_above_hull_meV_per_atom": 118, "magnetic_order": "none"}, "notes_on_the_results": {"notes": ["Within 1.5 eV of the Fermi level the density of states, per eV and atom and averaged over about 0.1 eV, is highest (0.94) at the lower end of that range. Within 1.5 eV of the Fermi level it is lowest (0.13) at +0.30 eV."]}, "run_times": {"this_property": ["Our DFT code, r²SCAN+rVV10 single point with density of states (6 atoms, 400 k-points, 1,944-point k-mesh for the density of states): 35 s on 16 vCPUs (Intel Xeon)."]}}